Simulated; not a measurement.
{"formula": "La2Ir3PtGe4", "space_group": "P-4m2", "property": "plasma frequency and Fermi velocity", "method": {"name": "r²SCAN", "program": "The DFT code and BoltzTraP2 26.3.1", "known_error": "In our tests on 28 metals, its plasma frequencies missed the measured ones by 13% in the median and were mostly too high, most of all in the magnets Fe and FeSn, at 1.7 and 2.6 times the measured."}, "notes": ["BoltzTraP2 interpolated the bands from 126 irreducible k-points. The sums over the Fermi surface are at 300 K, without spin–orbit coupling. The plasma frequency is Drude's, unscreened. All electrons are taken to have one mean free path λ, which isn't calculated. Correlations that make electrons heavier are left out."], "structure": {"cell": {"a": 4.29, "c": 10.252}, "sites": [["La", "2g", 0, 0.5, 0.2597], ["Ir", "1a", 0, 0, 0], ["Ir", "2g", 0, 0.5, 0.6258], ["Pt", "1b", 0.5, 0.5, 0], ["Ge", "1c", 0.5, 0.5, 0.5], ["Ge", "1d", 0, 0, 0.5], ["Ge", "2g", 0, 0.5, 0.8648]], "relaxed_in": "r²SCAN", "starting_structure": "a calculated one from the Alexandria database"}, "values": {"plasma_frequency_eV": 3.81, "rms_fermi_velocity_1e5_m_per_s": 4.66, "resistivity_times_mean_free_path_1e-16_ohm_m2": 16.8, "lowest_plasma_frequency_eV": 1.78, "highest_plasma_frequency_eV": 4.49, "resistivity_times_mean_free_path_along_best_axis_1e-16_ohm_m2": 12.1, "resistivity_times_mean_free_path_along_worst_axis_1e-16_ohm_m2": 73.6}, "ground_state": {"method": "r²SCAN", "program": "dft", "energy_above_hull_meV_per_atom": 42, "magnetic_order": "none"}, "notes_on_the_results": {"notes": ["The plasma frequency is 4.49 eV in the ab plane and 1.78 along c, with a root mean square of 3.81. On their own k-mesh, these sums have 0.48 states per eV and atom at the Fermi level.", "The resistivity times λ is 12.1 × 10⁻¹⁶ Ω m² in the ab plane and 73.6 along c, with a harmonic mean of 16.8."]}, "run_times": {"this_property": ["r²SCAN single point with band energies (10 atoms, 256 k-points, bands at 50 k-points): 27 s on 4 vCPUs (AMD EPYC).", "r²SCAN single point with band energies, 2 runs (10 atoms, 256 k-points): 17 s (bands at 126 k-points) and 18 s (bands at 320 k-points) on 16 vCPUs (AMD EPYC).", "BoltzTraP2, band interpolation and Boltzmann transport, 2 runs (10 atoms, 8 bands): 4 s (50 irreducible k-points) and 4 s (126 irreducible k-points) on 4 vCPUs (Intel Xeon).", "Together these used 12 vCPU-minutes."]}}